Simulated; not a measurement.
{"series": "N, at the vacancy that O214 leaves in a stack of amorphous Al₂O₃ on amorphous InGa₃Zn₂O₈, and in stacks made from the same glass, by the channel's share of In among In and Ga", "what_changes": "the channel's share of In among In and Ga, and with it the glass's own bonds and built-in field, as it rearranged when its cations were replaced. So a change between members is partly an accident of this small cell, and needn't have the sign of the mean over a film", "about": "These values are gathered from the members' own records, and the series may have further members that aren't given here. A pair of members is compared in the methods that have both. The methods disagree on it if two put it in opposite orders, each by more than any stated margin, and it's otherwise too close to tell if one is within that margin. Signs are counted likewise. A percentage is null where the mean size is within the margin. Agreement between methods doesn't show that they're right.", "quantities": [{"quantity": "the binding energy against the free atoms or radicals, in eV, with the Fermi level at mid-gap in the material that each member names", "methods_and_checks": [{"for": ["25%: a vacancy of O, with amorphous InGa₃Zn₂O₈", "75%: a vacancy of O, with amorphous In₃GaZn₂O₈"], "about": "Plane-wave PAW DFT, with waves that fade out about a cutoff of 510 eV and end at 561, the one k-point (¼, ¼, ¼) and 0.01 eV of Gaussian smearing. The meta-GGA r²SCAN and the screened hybrid HSE06 each relaxed all the atoms, at a fixed lattice. The learned potential PET-MAD proposed the forms. Each defect is in its lowest held charge, and a group such as OH is whole unless a note says otherwise. A layer's band edges are calculated apart, in the same functional on a k-mesh, and lined up by the potential at its inner atoms. They are the bulk material's, and lack a thin layer's confinement, though a monolayer's are those of the lone sheet. A crystal's have r²SCAN's shift from spin–orbit coupling, which nothing else has, and a glass's lie in the tails of its bands. Against 10 measured activation energies of H₂'s reaction with dangling bonds and of the H's loss, with zero-point terms, HSE06 was 0.35 eV off on average (16% of their size). That missed our marks, but beat predicting no change between like cases. The others' mean misses were: HISS 0.36 eV (17%), r²SCAN 0.39 eV (18%). At the Si and Ge of a channel, its barriers counted from H₂ in the gas were on average 0.33 eV too low (21%), and its energies to free an H atom 0.48 eV too high (18%). Some of the measured barriers count from H₂ dissolved in the oxide, which could move that first error by 0.1 eV (6%) either way. Those are all in Si, SiGe, SiC or SiO₂, and no other material's, passivant's or step's energy was checked. r²SCAN's anharmonic X–H stretches were on average 2.6% from 12 measured ones, some of them on free surfaces. That failed our check, as it did no better between like cases than predicting no change. Against 10 measured levels of dangling bonds at Si and SiC under SiO₂, HSE06 was 0.58 eV off on average (28% of the gap). That failed our check, as it did no better between like cases than predicting no change. On Si its +1/0 levels were on average 0.31 eV too low (28%), and its 0/−1 levels 0.13 eV too high (12%). On SiC those of a C adatom over a second-layer C, which may not be the measured centre, were 2.01 eV too high (62%). Against 46 measured levels of main-group defects in bulk crystals, placed in the middle of such stacks' channels, HSE06 gave a value for 43, and was 0.13 eV off on average (7% of the gap). That missed our marks, but beat predicting no change between like cases. Against 24 measured levels of transition metals placed likewise, HSE06 was 0.18 eV off on average (13% of the gap). That passed our check. Against 9 measured levels in insulators, which are less surely assigned, HSE06 gave a value for 7, and was 0.54 eV off on average (8% of the insulator's calculated gap), mostly too low. That missed our marks, but beat predicting no change between like cases. Against 36 measured valence offsets at insulators, HSE06 was 0.73 eV off on average (36% of their size), mostly too low. That missed our marks, but beat predicting no change between like cases. HSE06's isotropic hyperfine couplings were a median of 22% from 9 measured ones. That missed our marks, but beat predicting no change between like cases."}, {"for": ["50%: a vacancy of O, with amorphous InGaZnO₄"], "about": "Plane-wave PAW DFT, with waves that fade out about a cutoff of 510 eV and end at 561, the one k-point (¼, ¼, ¼) and 0.01 eV of Gaussian smearing. The meta-GGA r²SCAN and the screened hybrid HSE06 each relaxed all the atoms, at a fixed lattice. The learned potential PET-MAD proposed the forms. Each defect is in its lowest held charge, and a group such as OH is whole unless a note says otherwise. A layer's band edges are calculated apart, in the same functional on a k-mesh, and lined up by the potential at its inner atoms. They are the bulk material's, and lack a thin layer's confinement, though a monolayer's are those of the lone sheet. A crystal's have r²SCAN's shift from spin–orbit coupling, which nothing else has, and a glass's lie in the tails of its bands. Against 10 measured activation energies of H₂'s reaction with dangling bonds and of the H's loss, with zero-point terms, HSE06 was 0.35 eV off on average (16% of their size). That missed our marks, but beat predicting no change between like cases. The others' mean misses were: HISS 0.36 eV (17%), r²SCAN 0.39 eV (18%). At the Si and Ge of a channel, its barriers counted from H₂ in the gas were on average 0.33 eV too low (21%), and its energies to free an H atom 0.48 eV too high (18%). Some of the measured barriers count from H₂ dissolved in the oxide, which could move that first error by 0.1 eV (6%) either way. Those are all in Si, SiGe, SiC or SiO₂, and no other material's, passivant's or step's energy was checked. r²SCAN's anharmonic X–H stretches were on average 2.6% from 12 measured ones, some of them on free surfaces. That failed our check, as it did no better between like cases than predicting no change. Against 10 measured levels of dangling bonds at Si and SiC under SiO₂, HSE06 was 0.58 eV off on average (28% of the gap). That failed our check, as it did no better between like cases than predicting no change. On Si its +1/0 levels were on average 0.31 eV too low (28%), and its 0/−1 levels 0.13 eV too high (12%). On SiC those of a C adatom over a second-layer C, which may not be the measured centre, were 2.01 eV too high (62%). Against 46 measured levels of main-group defects in bulk crystals, placed in the middle of such stacks' channels, HSE06 gave a value for 43, and was 0.13 eV off on average (7% of the gap). That missed our marks, but beat predicting no change between like cases. Against 24 measured levels of transition metals placed likewise, HSE06 was 0.18 eV off on average (13% of the gap). That passed our check. Against 9 measured levels in insulators, which are less surely assigned, HSE06 gave a value for 7, and was 0.54 eV off on average (8% of the insulator's calculated gap), mostly too low. That missed our marks, but beat predicting no change between like cases. Against 36 measured valence offsets at insulators, HSE06 was 0.73 eV off on average (36% of their size), mostly too low. That missed our marks, but beat predicting no change between like cases. HSE06's isotropic hyperfine couplings were a median of 22% from 9 measured ones. That missed our marks, but beat predicting no change between like cases. For amorphous Al₂O₃ on amorphous InGaZnO₄, the HSE06 barrier for holes from amorphous InGaZnO₄ into amorphous Al₂O₃, as a mean over its interfaces, is 1.21 eV (127%) under one laboratory's measurement, and has the opposite sign, so which side's band edge is the higher is probably wrong here."}], "members": [{"member": "25%: a vacancy of O, with amorphous InGa₃Zn₂O₈", "note": "At mid-gap HSE06 has the charge +2 when bare, and +4 with the passivant. Bare: In HSE06's charge +2 the atoms that have moved or rebonded reach nearly or right across the cell, so that form may need its own periodic images. In HSE06's charge +4 the passivated vacancy has moved or spread, by the test that the bare one has. Such a charge's energies and levels include that rearrangement. Bare: In r²SCAN charge 0 lies 0.20 eV lower, by its relaxation alone, once the defect has moved to a site nearby, which isn't counted here. Bare: In HSE06 these atoms have left their sites in the clean stack, by up to 1.8 Å: in charge +2, Al148. The energies and levels of such a charge include that rearrangement. With the passivant: In HSE06 these atoms have left their sites in the clean stack, by up to 2.6 Å: in charge +5, Zn48, O94 and Al148; in charge +4 and +2, N271, Zn48, O94 and Al148; in charge +3 and +1, Zn48 and Al148. The energies and levels of such a charge include that rearrangement. With the passivant: In charge +2 the atoms ended in different forms in HSE06 and r²SCAN, so part of their difference is one of structure. With the passivant: In HSE06's charge +5, +4, +3, +2 and +1 the stack has rebonded well beyond the defect, and an atom over 5 Å away has moved by over 1 Å. Its energy and levels include that rearrangement. ", "HSE06": 3.98, "HISS": 3.67, "r²SCAN": 3.51}, {"member": "50%: a vacancy of O, with amorphous InGaZnO₄", "note": "At mid-gap HSE06 has the charge +2 when bare, and +4 with the passivant. Bare: In HSE06's charge +2 the atoms that have moved or rebonded reach nearly or right across the cell, so that form may need its own periodic images. Bare: In HSE06 these atoms have left their sites in the clean stack, by up to 1.7 Å: in charge +2, Zn46, Zn49, Al148 and Al177. The energies and levels of such a charge include that rearrangement. With the passivant: In HSE06 these atoms have left their sites in the clean stack, by up to 1.6 Å: in charge +5, +4 and +3, O93 and Al177; in charge +2, O93; in charge +1, Al148. The energies and levels of such a charge include that rearrangement. With the passivant: In charge +3 the atoms ended in different forms in HSE06 and r²SCAN, so part of their difference is one of structure. "}, {"member": "75%: a vacancy of O, with amorphous In₃GaZn₂O₈", "note": "At mid-gap HSE06 has the charge +2 when bare, and +4 with the passivant. In HSE06's charge +3 the passivated vacancy has moved or spread, by the test that the bare one has. Such a charge's energies and levels include that rearrangement. Bare: In r²SCAN charge +2 lies 0.50 eV lower, by its relaxation alone, once the defect has moved to a site nearby, which isn't counted here. Bare: In HSE06 these atoms have left their sites in the clean stack, by up to 1.5 Å: in charge +2, +1 and 0, Al148. The energies and levels of such a charge include that rearrangement. Bare: In HSE06's charge +2 the stack has rebonded well beyond the defect, and an atom over 5 Å away has moved by over 1 Å. Its energy and levels include that rearrangement. With the passivant: In HSE06 these atoms have left their sites in the clean stack, by up to 2.4 Å: in charge +5 and +4, In28, Zn48 and Al148; in charge +3, N271, In28, Zn48, O94 and Al148; in charge +2, Zn48 and Al148; in charge +1, Zn48, O94 and Al148. The energies and levels of such a charge include that rearrangement. With the passivant: In charge +1 the atoms ended in different forms in HSE06 and r²SCAN, so part of their difference is one of structure. With the passivant: In HSE06's charge +5, +4, +3, +2 and +1 the stack has rebonded well beyond the defect, and an atom over 5 Å away has moved by over 1 Å. Its energy and levels include that rearrangement. With the passivant: In HSE06 the far atoms' potential fits the model of charge +5 poorly, so its correction is less sure.", "r²SCAN": 2.6}]}, {"quantity": "the energy that passivation takes up, in eV, with atoms exchanged with their elements and the Fermi level at mid-gap in the material that each member names", "methods_and_checks": [{"for": ["25%: a vacancy of O, with amorphous InGa₃Zn₂O₈", "75%: a vacancy of O, with amorphous In₃GaZn₂O₈"], "about": "Plane-wave PAW DFT, with waves that fade out about a cutoff of 510 eV and end at 561, the one k-point (¼, ¼, ¼) and 0.01 eV of Gaussian smearing. The meta-GGA r²SCAN and the screened hybrid HSE06 each relaxed all the atoms, at a fixed lattice. The learned potential PET-MAD proposed the forms. Each defect is in its lowest held charge, and a group such as OH is whole unless a note says otherwise. A layer's band edges are calculated apart, in the same functional on a k-mesh, and lined up by the potential at its inner atoms. They are the bulk material's, and lack a thin layer's confinement, though a monolayer's are those of the lone sheet. A crystal's have r²SCAN's shift from spin–orbit coupling, which nothing else has, and a glass's lie in the tails of its bands. Against 10 measured activation energies of H₂'s reaction with dangling bonds and of the H's loss, with zero-point terms, HSE06 was 0.35 eV off on average (16% of their size). That missed our marks, but beat predicting no change between like cases. The others' mean misses were: HISS 0.36 eV (17%), r²SCAN 0.39 eV (18%). At the Si and Ge of a channel, its barriers counted from H₂ in the gas were on average 0.33 eV too low (21%), and its energies to free an H atom 0.48 eV too high (18%). Some of the measured barriers count from H₂ dissolved in the oxide, which could move that first error by 0.1 eV (6%) either way. Those are all in Si, SiGe, SiC or SiO₂, and no other material's, passivant's or step's energy was checked. r²SCAN's anharmonic X–H stretches were on average 2.6% from 12 measured ones, some of them on free surfaces. That failed our check, as it did no better between like cases than predicting no change. Against 10 measured levels of dangling bonds at Si and SiC under SiO₂, HSE06 was 0.58 eV off on average (28% of the gap). That failed our check, as it did no better between like cases than predicting no change. On Si its +1/0 levels were on average 0.31 eV too low (28%), and its 0/−1 levels 0.13 eV too high (12%). On SiC those of a C adatom over a second-layer C, which may not be the measured centre, were 2.01 eV too high (62%). Against 46 measured levels of main-group defects in bulk crystals, placed in the middle of such stacks' channels, HSE06 gave a value for 43, and was 0.13 eV off on average (7% of the gap). That missed our marks, but beat predicting no change between like cases. Against 24 measured levels of transition metals placed likewise, HSE06 was 0.18 eV off on average (13% of the gap). That passed our check. Against 9 measured levels in insulators, which are less surely assigned, HSE06 gave a value for 7, and was 0.54 eV off on average (8% of the insulator's calculated gap), mostly too low. That missed our marks, but beat predicting no change between like cases. Against 36 measured valence offsets at insulators, HSE06 was 0.73 eV off on average (36% of their size), mostly too low. That missed our marks, but beat predicting no change between like cases. HSE06's isotropic hyperfine couplings were a median of 22% from 9 measured ones. That missed our marks, but beat predicting no change between like cases."}, {"for": ["50%: a vacancy of O, with amorphous InGaZnO₄"], "about": "Plane-wave PAW DFT, with waves that fade out about a cutoff of 510 eV and end at 561, the one k-point (¼, ¼, ¼) and 0.01 eV of Gaussian smearing. The meta-GGA r²SCAN and the screened hybrid HSE06 each relaxed all the atoms, at a fixed lattice. The learned potential PET-MAD proposed the forms. Each defect is in its lowest held charge, and a group such as OH is whole unless a note says otherwise. A layer's band edges are calculated apart, in the same functional on a k-mesh, and lined up by the potential at its inner atoms. They are the bulk material's, and lack a thin layer's confinement, though a monolayer's are those of the lone sheet. A crystal's have r²SCAN's shift from spin–orbit coupling, which nothing else has, and a glass's lie in the tails of its bands. Against 10 measured activation energies of H₂'s reaction with dangling bonds and of the H's loss, with zero-point terms, HSE06 was 0.35 eV off on average (16% of their size). That missed our marks, but beat predicting no change between like cases. The others' mean misses were: HISS 0.36 eV (17%), r²SCAN 0.39 eV (18%). At the Si and Ge of a channel, its barriers counted from H₂ in the gas were on average 0.33 eV too low (21%), and its energies to free an H atom 0.48 eV too high (18%). Some of the measured barriers count from H₂ dissolved in the oxide, which could move that first error by 0.1 eV (6%) either way. Those are all in Si, SiGe, SiC or SiO₂, and no other material's, passivant's or step's energy was checked. r²SCAN's anharmonic X–H stretches were on average 2.6% from 12 measured ones, some of them on free surfaces. That failed our check, as it did no better between like cases than predicting no change. Against 10 measured levels of dangling bonds at Si and SiC under SiO₂, HSE06 was 0.58 eV off on average (28% of the gap). That failed our check, as it did no better between like cases than predicting no change. On Si its +1/0 levels were on average 0.31 eV too low (28%), and its 0/−1 levels 0.13 eV too high (12%). On SiC those of a C adatom over a second-layer C, which may not be the measured centre, were 2.01 eV too high (62%). Against 46 measured levels of main-group defects in bulk crystals, placed in the middle of such stacks' channels, HSE06 gave a value for 43, and was 0.13 eV off on average (7% of the gap). That missed our marks, but beat predicting no change between like cases. Against 24 measured levels of transition metals placed likewise, HSE06 was 0.18 eV off on average (13% of the gap). That passed our check. Against 9 measured levels in insulators, which are less surely assigned, HSE06 gave a value for 7, and was 0.54 eV off on average (8% of the insulator's calculated gap), mostly too low. That missed our marks, but beat predicting no change between like cases. Against 36 measured valence offsets at insulators, HSE06 was 0.73 eV off on average (36% of their size), mostly too low. That missed our marks, but beat predicting no change between like cases. HSE06's isotropic hyperfine couplings were a median of 22% from 9 measured ones. That missed our marks, but beat predicting no change between like cases. For amorphous Al₂O₃ on amorphous InGaZnO₄, the HSE06 barrier for holes from amorphous InGaZnO₄ into amorphous Al₂O₃, as a mean over its interfaces, is 1.21 eV (127%) under one laboratory's measurement, and has the opposite sign, so which side's band edge is the higher is probably wrong here."}], "members": [{"member": "25%: a vacancy of O, with amorphous InGa₃Zn₂O₈", "note": "At mid-gap HSE06 has the charge +2 when bare, and +4 with the passivant. Bare: In HSE06's charge +2 the atoms that have moved or rebonded reach nearly or right across the cell, so that form may need its own periodic images. In HSE06's charge +4 the passivated vacancy has moved or spread, by the test that the bare one has. Such a charge's energies and levels include that rearrangement. Bare: In r²SCAN charge 0 lies 0.20 eV lower, by its relaxation alone, once the defect has moved to a site nearby, which isn't counted here. Bare: In HSE06 these atoms have left their sites in the clean stack, by up to 1.8 Å: in charge +2, Al148. The energies and levels of such a charge include that rearrangement. With the passivant: In HSE06 these atoms have left their sites in the clean stack, by up to 2.6 Å: in charge +5, Zn48, O94 and Al148; in charge +4 and +2, N271, Zn48, O94 and Al148; in charge +3 and +1, Zn48 and Al148. The energies and levels of such a charge include that rearrangement. With the passivant: In charge +2 the atoms ended in different forms in HSE06 and r²SCAN, so part of their difference is one of structure. With the passivant: In HSE06's charge +5, +4, +3, +2 and +1 the stack has rebonded well beyond the defect, and an atom over 5 Å away has moved by over 1 Å. Its energy and levels include that rearrangement. ", "r²SCAN": 1.28}, {"member": "50%: a vacancy of O, with amorphous InGaZnO₄", "note": "At mid-gap HSE06 has the charge +2 when bare, and +4 with the passivant. Bare: In HSE06's charge +2 the atoms that have moved or rebonded reach nearly or right across the cell, so that form may need its own periodic images. Bare: In HSE06 these atoms have left their sites in the clean stack, by up to 1.7 Å: in charge +2, Zn46, Zn49, Al148 and Al177. The energies and levels of such a charge include that rearrangement. With the passivant: In HSE06 these atoms have left their sites in the clean stack, by up to 1.6 Å: in charge +5, +4 and +3, O93 and Al177; in charge +2, O93; in charge +1, Al148. The energies and levels of such a charge include that rearrangement. With the passivant: In charge +3 the atoms ended in different forms in HSE06 and r²SCAN, so part of their difference is one of structure. "}, {"member": "75%: a vacancy of O, with amorphous In₃GaZn₂O₈", "note": "At mid-gap HSE06 has the charge +2 when bare, and +4 with the passivant. In HSE06's charge +3 the passivated vacancy has moved or spread, by the test that the bare one has. Such a charge's energies and levels include that rearrangement. Bare: In r²SCAN charge +2 lies 0.50 eV lower, by its relaxation alone, once the defect has moved to a site nearby, which isn't counted here. Bare: In HSE06 these atoms have left their sites in the clean stack, by up to 1.5 Å: in charge +2, +1 and 0, Al148. The energies and levels of such a charge include that rearrangement. Bare: In HSE06's charge +2 the stack has rebonded well beyond the defect, and an atom over 5 Å away has moved by over 1 Å. Its energy and levels include that rearrangement. With the passivant: In HSE06 these atoms have left their sites in the clean stack, by up to 2.4 Å: in charge +5 and +4, In28, Zn48 and Al148; in charge +3, N271, In28, Zn48, O94 and Al148; in charge +2, Zn48 and Al148; in charge +1, Zn48, O94 and Al148. The energies and levels of such a charge include that rearrangement. With the passivant: In charge +1 the atoms ended in different forms in HSE06 and r²SCAN, so part of their difference is one of structure. With the passivant: In HSE06's charge +5, +4, +3, +2 and +1 the stack has rebonded well beyond the defect, and an atom over 5 Å away has moved by over 1 Å. Its energy and levels include that rearrangement. With the passivant: In HSE06 the far atoms' potential fits the model of charge +5 poorly, so its correction is less sure.", "HISS": 1.85}]}, {"quantity": "the level +5/+4 with the passivant, in eV over the valence edge of the material that each member names", "methods_and_checks": [{"for": ["25%: a vacancy of O, with amorphous InGa₃Zn₂O₈", "75%: a vacancy of O, with amorphous In₃GaZn₂O₈"], "about": "Plane-wave PAW DFT, with waves that fade out about a cutoff of 510 eV and end at 561, the one k-point (¼, ¼, ¼) and 0.01 eV of Gaussian smearing. The meta-GGA r²SCAN and the screened hybrid HSE06 each relaxed all the atoms, at a fixed lattice. The learned potential PET-MAD proposed the forms. Each defect is in its lowest held charge, and a group such as OH is whole unless a note says otherwise. A layer's band edges are calculated apart, in the same functional on a k-mesh, and lined up by the potential at its inner atoms. They are the bulk material's, and lack a thin layer's confinement, though a monolayer's are those of the lone sheet. A crystal's have r²SCAN's shift from spin–orbit coupling, which nothing else has, and a glass's lie in the tails of its bands. Against 10 measured activation energies of H₂'s reaction with dangling bonds and of the H's loss, with zero-point terms, HSE06 was 0.35 eV off on average (16% of their size). That missed our marks, but beat predicting no change between like cases. The others' mean misses were: HISS 0.36 eV (17%), r²SCAN 0.39 eV (18%). At the Si and Ge of a channel, its barriers counted from H₂ in the gas were on average 0.33 eV too low (21%), and its energies to free an H atom 0.48 eV too high (18%). Some of the measured barriers count from H₂ dissolved in the oxide, which could move that first error by 0.1 eV (6%) either way. Those are all in Si, SiGe, SiC or SiO₂, and no other material's, passivant's or step's energy was checked. r²SCAN's anharmonic X–H stretches were on average 2.6% from 12 measured ones, some of them on free surfaces. That failed our check, as it did no better between like cases than predicting no change. Against 10 measured levels of dangling bonds at Si and SiC under SiO₂, HSE06 was 0.58 eV off on average (28% of the gap). That failed our check, as it did no better between like cases than predicting no change. On Si its +1/0 levels were on average 0.31 eV too low (28%), and its 0/−1 levels 0.13 eV too high (12%). On SiC those of a C adatom over a second-layer C, which may not be the measured centre, were 2.01 eV too high (62%). Against 46 measured levels of main-group defects in bulk crystals, placed in the middle of such stacks' channels, HSE06 gave a value for 43, and was 0.13 eV off on average (7% of the gap). That missed our marks, but beat predicting no change between like cases. Against 24 measured levels of transition metals placed likewise, HSE06 was 0.18 eV off on average (13% of the gap). That passed our check. Against 9 measured levels in insulators, which are less surely assigned, HSE06 gave a value for 7, and was 0.54 eV off on average (8% of the insulator's calculated gap), mostly too low. That missed our marks, but beat predicting no change between like cases. Against 36 measured valence offsets at insulators, HSE06 was 0.73 eV off on average (36% of their size), mostly too low. That missed our marks, but beat predicting no change between like cases. HSE06's isotropic hyperfine couplings were a median of 22% from 9 measured ones. That missed our marks, but beat predicting no change between like cases."}, {"for": ["50%: a vacancy of O, with amorphous InGaZnO₄"], "about": "Plane-wave PAW DFT, with waves that fade out about a cutoff of 510 eV and end at 561, the one k-point (¼, ¼, ¼) and 0.01 eV of Gaussian smearing. The meta-GGA r²SCAN and the screened hybrid HSE06 each relaxed all the atoms, at a fixed lattice. The learned potential PET-MAD proposed the forms. Each defect is in its lowest held charge, and a group such as OH is whole unless a note says otherwise. A layer's band edges are calculated apart, in the same functional on a k-mesh, and lined up by the potential at its inner atoms. They are the bulk material's, and lack a thin layer's confinement, though a monolayer's are those of the lone sheet. A crystal's have r²SCAN's shift from spin–orbit coupling, which nothing else has, and a glass's lie in the tails of its bands. Against 10 measured activation energies of H₂'s reaction with dangling bonds and of the H's loss, with zero-point terms, HSE06 was 0.35 eV off on average (16% of their size). That missed our marks, but beat predicting no change between like cases. The others' mean misses were: HISS 0.36 eV (17%), r²SCAN 0.39 eV (18%). At the Si and Ge of a channel, its barriers counted from H₂ in the gas were on average 0.33 eV too low (21%), and its energies to free an H atom 0.48 eV too high (18%). Some of the measured barriers count from H₂ dissolved in the oxide, which could move that first error by 0.1 eV (6%) either way. Those are all in Si, SiGe, SiC or SiO₂, and no other material's, passivant's or step's energy was checked. r²SCAN's anharmonic X–H stretches were on average 2.6% from 12 measured ones, some of them on free surfaces. That failed our check, as it did no better between like cases than predicting no change. Against 10 measured levels of dangling bonds at Si and SiC under SiO₂, HSE06 was 0.58 eV off on average (28% of the gap). That failed our check, as it did no better between like cases than predicting no change. On Si its +1/0 levels were on average 0.31 eV too low (28%), and its 0/−1 levels 0.13 eV too high (12%). On SiC those of a C adatom over a second-layer C, which may not be the measured centre, were 2.01 eV too high (62%). Against 46 measured levels of main-group defects in bulk crystals, placed in the middle of such stacks' channels, HSE06 gave a value for 43, and was 0.13 eV off on average (7% of the gap). That missed our marks, but beat predicting no change between like cases. Against 24 measured levels of transition metals placed likewise, HSE06 was 0.18 eV off on average (13% of the gap). That passed our check. Against 9 measured levels in insulators, which are less surely assigned, HSE06 gave a value for 7, and was 0.54 eV off on average (8% of the insulator's calculated gap), mostly too low. That missed our marks, but beat predicting no change between like cases. Against 36 measured valence offsets at insulators, HSE06 was 0.73 eV off on average (36% of their size), mostly too low. That missed our marks, but beat predicting no change between like cases. HSE06's isotropic hyperfine couplings were a median of 22% from 9 measured ones. That missed our marks, but beat predicting no change between like cases. For amorphous Al₂O₃ on amorphous InGaZnO₄, the HSE06 barrier for holes from amorphous InGaZnO₄ into amorphous Al₂O₃, as a mean over its interfaces, is 1.21 eV (127%) under one laboratory's measurement, and has the opposite sign, so which side's band edge is the higher is probably wrong here."}], "members": [{"member": "25%: a vacancy of O, with amorphous InGa₃Zn₂O₈", "note": "In HSE06's charge +4 the passivated vacancy has moved or spread, by the test that the bare one has. Such a charge's energies and levels include that rearrangement. Bare: In r²SCAN charge 0 lies 0.20 eV lower, by its relaxation alone, once the defect has moved to a site nearby, which isn't counted here. Bare: In HSE06 these atoms have left their sites in the clean stack, by up to 1.8 Å: in charge +2, Al148. The energies and levels of such a charge include that rearrangement. With the passivant: In HSE06 these atoms have left their sites in the clean stack, by up to 2.6 Å: in charge +5, Zn48, O94 and Al148; in charge +4 and +2, N271, Zn48, O94 and Al148; in charge +3 and +1, Zn48 and Al148. The energies and levels of such a charge include that rearrangement. With the passivant: In charge +2 the atoms ended in different forms in HSE06 and r²SCAN, so part of their difference is one of structure. With the passivant: In HSE06's charge +5, +4, +3, +2 and +1 the stack has rebonded well beyond the defect, and an atom over 5 Å away has moved by over 1 Å. Its energy and levels include that rearrangement. "}, {"member": "50%: a vacancy of O, with amorphous InGaZnO₄", "note": "Bare: In HSE06 these atoms have left their sites in the clean stack, by up to 1.7 Å: in charge +2, Zn46, Zn49, Al148 and Al177. The energies and levels of such a charge include that rearrangement. With the passivant: In HSE06 these atoms have left their sites in the clean stack, by up to 1.6 Å: in charge +5, +4 and +3, O93 and Al177; in charge +2, O93; in charge +1, Al148. The energies and levels of such a charge include that rearrangement. With the passivant: In charge +3 the atoms ended in different forms in HSE06 and r²SCAN, so part of their difference is one of structure. ", "r²SCAN": 0.01}, {"member": "75%: a vacancy of O, with amorphous In₃GaZn₂O₈", "note": "In HSE06's charge +3 the passivated vacancy has moved or spread, by the test that the bare one has. Such a charge's energies and levels include that rearrangement. Bare: In r²SCAN charge +2 lies 0.50 eV lower, by its relaxation alone, once the defect has moved to a site nearby, which isn't counted here. Bare: In HSE06 these atoms have left their sites in the clean stack, by up to 1.5 Å: in charge +2, +1 and 0, Al148. The energies and levels of such a charge include that rearrangement. Bare: In HSE06's charge +2 the stack has rebonded well beyond the defect, and an atom over 5 Å away has moved by over 1 Å. Its energy and levels include that rearrangement. With the passivant: In HSE06 these atoms have left their sites in the clean stack, by up to 2.4 Å: in charge +5 and +4, In28, Zn48 and Al148; in charge +3, N271, In28, Zn48, O94 and Al148; in charge +2, Zn48 and Al148; in charge +1, Zn48, O94 and Al148. The energies and levels of such a charge include that rearrangement. With the passivant: In charge +1 the atoms ended in different forms in HSE06 and r²SCAN, so part of their difference is one of structure. With the passivant: In HSE06's charge +5, +4, +3, +2 and +1 the stack has rebonded well beyond the defect, and an atom over 5 Å away has moved by over 1 Å. Its energy and levels include that rearrangement. With the passivant: In HSE06 the far atoms' potential fits the model of charge +5 poorly, so its correction is less sure.", "HSE06": 0.86, "HISS": 1.28, "TASK": -0.03, "r²SCAN": -0.04}]}, {"quantity": "the level +4/+3 with the passivant, in eV over the valence edge of the material that each member names", "methods_and_checks": [{"for": ["25%: a vacancy of O, with amorphous InGa₃Zn₂O₈", "75%: a vacancy of O, with amorphous In₃GaZn₂O₈"], "about": "Plane-wave PAW DFT, with waves that fade out about a cutoff of 510 eV and end at 561, the one k-point (¼, ¼, ¼) and 0.01 eV of Gaussian smearing. The meta-GGA r²SCAN and the screened hybrid HSE06 each relaxed all the atoms, at a fixed lattice. The learned potential PET-MAD proposed the forms. Each defect is in its lowest held charge, and a group such as OH is whole unless a note says otherwise. A layer's band edges are calculated apart, in the same functional on a k-mesh, and lined up by the potential at its inner atoms. They are the bulk material's, and lack a thin layer's confinement, though a monolayer's are those of the lone sheet. A crystal's have r²SCAN's shift from spin–orbit coupling, which nothing else has, and a glass's lie in the tails of its bands. Against 10 measured activation energies of H₂'s reaction with dangling bonds and of the H's loss, with zero-point terms, HSE06 was 0.35 eV off on average (16% of their size). That missed our marks, but beat predicting no change between like cases. The others' mean misses were: HISS 0.36 eV (17%), r²SCAN 0.39 eV (18%). At the Si and Ge of a channel, its barriers counted from H₂ in the gas were on average 0.33 eV too low (21%), and its energies to free an H atom 0.48 eV too high (18%). Some of the measured barriers count from H₂ dissolved in the oxide, which could move that first error by 0.1 eV (6%) either way. Those are all in Si, SiGe, SiC or SiO₂, and no other material's, passivant's or step's energy was checked. r²SCAN's anharmonic X–H stretches were on average 2.6% from 12 measured ones, some of them on free surfaces. That failed our check, as it did no better between like cases than predicting no change. Against 10 measured levels of dangling bonds at Si and SiC under SiO₂, HSE06 was 0.58 eV off on average (28% of the gap). That failed our check, as it did no better between like cases than predicting no change. On Si its +1/0 levels were on average 0.31 eV too low (28%), and its 0/−1 levels 0.13 eV too high (12%). On SiC those of a C adatom over a second-layer C, which may not be the measured centre, were 2.01 eV too high (62%). Against 46 measured levels of main-group defects in bulk crystals, placed in the middle of such stacks' channels, HSE06 gave a value for 43, and was 0.13 eV off on average (7% of the gap). That missed our marks, but beat predicting no change between like cases. Against 24 measured levels of transition metals placed likewise, HSE06 was 0.18 eV off on average (13% of the gap). That passed our check. Against 9 measured levels in insulators, which are less surely assigned, HSE06 gave a value for 7, and was 0.54 eV off on average (8% of the insulator's calculated gap), mostly too low. That missed our marks, but beat predicting no change between like cases. Against 36 measured valence offsets at insulators, HSE06 was 0.73 eV off on average (36% of their size), mostly too low. That missed our marks, but beat predicting no change between like cases. HSE06's isotropic hyperfine couplings were a median of 22% from 9 measured ones. That missed our marks, but beat predicting no change between like cases."}, {"for": ["50%: a vacancy of O, with amorphous InGaZnO₄"], "about": "Plane-wave PAW DFT, with waves that fade out about a cutoff of 510 eV and end at 561, the one k-point (¼, ¼, ¼) and 0.01 eV of Gaussian smearing. The meta-GGA r²SCAN and the screened hybrid HSE06 each relaxed all the atoms, at a fixed lattice. The learned potential PET-MAD proposed the forms. Each defect is in its lowest held charge, and a group such as OH is whole unless a note says otherwise. A layer's band edges are calculated apart, in the same functional on a k-mesh, and lined up by the potential at its inner atoms. They are the bulk material's, and lack a thin layer's confinement, though a monolayer's are those of the lone sheet. A crystal's have r²SCAN's shift from spin–orbit coupling, which nothing else has, and a glass's lie in the tails of its bands. Against 10 measured activation energies of H₂'s reaction with dangling bonds and of the H's loss, with zero-point terms, HSE06 was 0.35 eV off on average (16% of their size). That missed our marks, but beat predicting no change between like cases. The others' mean misses were: HISS 0.36 eV (17%), r²SCAN 0.39 eV (18%). At the Si and Ge of a channel, its barriers counted from H₂ in the gas were on average 0.33 eV too low (21%), and its energies to free an H atom 0.48 eV too high (18%). Some of the measured barriers count from H₂ dissolved in the oxide, which could move that first error by 0.1 eV (6%) either way. Those are all in Si, SiGe, SiC or SiO₂, and no other material's, passivant's or step's energy was checked. r²SCAN's anharmonic X–H stretches were on average 2.6% from 12 measured ones, some of them on free surfaces. That failed our check, as it did no better between like cases than predicting no change. Against 10 measured levels of dangling bonds at Si and SiC under SiO₂, HSE06 was 0.58 eV off on average (28% of the gap). That failed our check, as it did no better between like cases than predicting no change. On Si its +1/0 levels were on average 0.31 eV too low (28%), and its 0/−1 levels 0.13 eV too high (12%). On SiC those of a C adatom over a second-layer C, which may not be the measured centre, were 2.01 eV too high (62%). Against 46 measured levels of main-group defects in bulk crystals, placed in the middle of such stacks' channels, HSE06 gave a value for 43, and was 0.13 eV off on average (7% of the gap). That missed our marks, but beat predicting no change between like cases. Against 24 measured levels of transition metals placed likewise, HSE06 was 0.18 eV off on average (13% of the gap). That passed our check. Against 9 measured levels in insulators, which are less surely assigned, HSE06 gave a value for 7, and was 0.54 eV off on average (8% of the insulator's calculated gap), mostly too low. That missed our marks, but beat predicting no change between like cases. Against 36 measured valence offsets at insulators, HSE06 was 0.73 eV off on average (36% of their size), mostly too low. That missed our marks, but beat predicting no change between like cases. HSE06's isotropic hyperfine couplings were a median of 22% from 9 measured ones. That missed our marks, but beat predicting no change between like cases. For amorphous Al₂O₃ on amorphous InGaZnO₄, the HSE06 barrier for holes from amorphous InGaZnO₄ into amorphous Al₂O₃, as a mean over its interfaces, is 1.21 eV (127%) under one laboratory's measurement, and has the opposite sign, so which side's band edge is the higher is probably wrong here."}], "members": [{"member": "25%: a vacancy of O, with amorphous InGa₃Zn₂O₈", "note": "In HSE06 these two charges are never the lowest together. In HSE06's charge +4 the passivated vacancy has moved or spread, by the test that the bare one has. Such a charge's energies and levels include that rearrangement. Bare: In r²SCAN charge 0 lies 0.20 eV lower, by its relaxation alone, once the defect has moved to a site nearby, which isn't counted here. Bare: In HSE06 these atoms have left their sites in the clean stack, by up to 1.8 Å: in charge +2, Al148. The energies and levels of such a charge include that rearrangement. With the passivant: In HSE06 these atoms have left their sites in the clean stack, by up to 2.6 Å: in charge +5, Zn48, O94 and Al148; in charge +4 and +2, N271, Zn48, O94 and Al148; in charge +3 and +1, Zn48 and Al148. The energies and levels of such a charge include that rearrangement. With the passivant: In charge +2 the atoms ended in different forms in HSE06 and r²SCAN, so part of their difference is one of structure. With the passivant: In HSE06's charge +5, +4, +3, +2 and +1 the stack has rebonded well beyond the defect, and an atom over 5 Å away has moved by over 1 Å. Its energy and levels include that rearrangement. ", "HSE06": 1.89, "TASK": 0.51, "r²SCAN": 0.85}, {"member": "50%: a vacancy of O, with amorphous InGaZnO₄", "note": "In HSE06 these two charges are never the lowest together. Bare: In HSE06 these atoms have left their sites in the clean stack, by up to 1.7 Å: in charge +2, Zn46, Zn49, Al148 and Al177. The energies and levels of such a charge include that rearrangement. With the passivant: In HSE06 these atoms have left their sites in the clean stack, by up to 1.6 Å: in charge +5, +4 and +3, O93 and Al177; in charge +2, O93; in charge +1, Al148. The energies and levels of such a charge include that rearrangement. With the passivant: In charge +3 the atoms ended in different forms in HSE06 and r²SCAN, so part of their difference is one of structure. ", "HSE06": 2.17, "HISS": 2.76, "TASK": 0.71, "r²SCAN": 1.01}, {"member": "75%: a vacancy of O, with amorphous In₃GaZn₂O₈", "note": "In HSE06 these two charges are never the lowest together. In HSE06's charge +3 the passivated vacancy has moved or spread, by the test that the bare one has. Such a charge's energies and levels include that rearrangement. Bare: In r²SCAN charge +2 lies 0.50 eV lower, by its relaxation alone, once the defect has moved to a site nearby, which isn't counted here. Bare: In HSE06 these atoms have left their sites in the clean stack, by up to 1.5 Å: in charge +2, +1 and 0, Al148. The energies and levels of such a charge include that rearrangement. Bare: In HSE06's charge +2 the stack has rebonded well beyond the defect, and an atom over 5 Å away has moved by over 1 Å. Its energy and levels include that rearrangement. With the passivant: In HSE06 these atoms have left their sites in the clean stack, by up to 2.4 Å: in charge +5 and +4, In28, Zn48 and Al148; in charge +3, N271, In28, Zn48, O94 and Al148; in charge +2, Zn48 and Al148; in charge +1, Zn48, O94 and Al148. The energies and levels of such a charge include that rearrangement. With the passivant: In charge +1 the atoms ended in different forms in HSE06 and r²SCAN, so part of their difference is one of structure. With the passivant: In HSE06's charge +5, +4, +3, +2 and +1 the stack has rebonded well beyond the defect, and an atom over 5 Å away has moved by over 1 Å. Its energy and levels include that rearrangement. With the passivant: In HSE06 the far atoms' potential fits the model of charge +5 poorly, so its correction is less sure.", "HISS": 1.92, "TASK": 0.48, "r²SCAN": 0.63}]}, {"quantity": "the level +4/+2 with the passivant, in eV over the valence edge of the material that each member names", "methods_and_checks": [{"for": ["25%: a vacancy of O, with amorphous InGa₃Zn₂O₈", "75%: a vacancy of O, with amorphous In₃GaZn₂O₈"], "about": "Plane-wave PAW DFT, with waves that fade out about a cutoff of 510 eV and end at 561, the one k-point (¼, ¼, ¼) and 0.01 eV of Gaussian smearing. The meta-GGA r²SCAN and the screened hybrid HSE06 each relaxed all the atoms, at a fixed lattice. The learned potential PET-MAD proposed the forms. Each defect is in its lowest held charge, and a group such as OH is whole unless a note says otherwise. A layer's band edges are calculated apart, in the same functional on a k-mesh, and lined up by the potential at its inner atoms. They are the bulk material's, and lack a thin layer's confinement, though a monolayer's are those of the lone sheet. A crystal's have r²SCAN's shift from spin–orbit coupling, which nothing else has, and a glass's lie in the tails of its bands. Against 10 measured activation energies of H₂'s reaction with dangling bonds and of the H's loss, with zero-point terms, HSE06 was 0.35 eV off on average (16% of their size). That missed our marks, but beat predicting no change between like cases. The others' mean misses were: HISS 0.36 eV (17%), r²SCAN 0.39 eV (18%). At the Si and Ge of a channel, its barriers counted from H₂ in the gas were on average 0.33 eV too low (21%), and its energies to free an H atom 0.48 eV too high (18%). Some of the measured barriers count from H₂ dissolved in the oxide, which could move that first error by 0.1 eV (6%) either way. Those are all in Si, SiGe, SiC or SiO₂, and no other material's, passivant's or step's energy was checked. r²SCAN's anharmonic X–H stretches were on average 2.6% from 12 measured ones, some of them on free surfaces. That failed our check, as it did no better between like cases than predicting no change. Against 10 measured levels of dangling bonds at Si and SiC under SiO₂, HSE06 was 0.58 eV off on average (28% of the gap). That failed our check, as it did no better between like cases than predicting no change. On Si its +1/0 levels were on average 0.31 eV too low (28%), and its 0/−1 levels 0.13 eV too high (12%). On SiC those of a C adatom over a second-layer C, which may not be the measured centre, were 2.01 eV too high (62%). Against 46 measured levels of main-group defects in bulk crystals, placed in the middle of such stacks' channels, HSE06 gave a value for 43, and was 0.13 eV off on average (7% of the gap). That missed our marks, but beat predicting no change between like cases. Against 24 measured levels of transition metals placed likewise, HSE06 was 0.18 eV off on average (13% of the gap). That passed our check. Against 9 measured levels in insulators, which are less surely assigned, HSE06 gave a value for 7, and was 0.54 eV off on average (8% of the insulator's calculated gap), mostly too low. That missed our marks, but beat predicting no change between like cases. Against 36 measured valence offsets at insulators, HSE06 was 0.73 eV off on average (36% of their size), mostly too low. That missed our marks, but beat predicting no change between like cases. HSE06's isotropic hyperfine couplings were a median of 22% from 9 measured ones. That missed our marks, but beat predicting no change between like cases."}, {"for": ["50%: a vacancy of O, with amorphous InGaZnO₄"], "about": "Plane-wave PAW DFT, with waves that fade out about a cutoff of 510 eV and end at 561, the one k-point (¼, ¼, ¼) and 0.01 eV of Gaussian smearing. The meta-GGA r²SCAN and the screened hybrid HSE06 each relaxed all the atoms, at a fixed lattice. The learned potential PET-MAD proposed the forms. Each defect is in its lowest held charge, and a group such as OH is whole unless a note says otherwise. A layer's band edges are calculated apart, in the same functional on a k-mesh, and lined up by the potential at its inner atoms. They are the bulk material's, and lack a thin layer's confinement, though a monolayer's are those of the lone sheet. A crystal's have r²SCAN's shift from spin–orbit coupling, which nothing else has, and a glass's lie in the tails of its bands. Against 10 measured activation energies of H₂'s reaction with dangling bonds and of the H's loss, with zero-point terms, HSE06 was 0.35 eV off on average (16% of their size). That missed our marks, but beat predicting no change between like cases. The others' mean misses were: HISS 0.36 eV (17%), r²SCAN 0.39 eV (18%). At the Si and Ge of a channel, its barriers counted from H₂ in the gas were on average 0.33 eV too low (21%), and its energies to free an H atom 0.48 eV too high (18%). Some of the measured barriers count from H₂ dissolved in the oxide, which could move that first error by 0.1 eV (6%) either way. Those are all in Si, SiGe, SiC or SiO₂, and no other material's, passivant's or step's energy was checked. r²SCAN's anharmonic X–H stretches were on average 2.6% from 12 measured ones, some of them on free surfaces. That failed our check, as it did no better between like cases than predicting no change. Against 10 measured levels of dangling bonds at Si and SiC under SiO₂, HSE06 was 0.58 eV off on average (28% of the gap). That failed our check, as it did no better between like cases than predicting no change. On Si its +1/0 levels were on average 0.31 eV too low (28%), and its 0/−1 levels 0.13 eV too high (12%). On SiC those of a C adatom over a second-layer C, which may not be the measured centre, were 2.01 eV too high (62%). Against 46 measured levels of main-group defects in bulk crystals, placed in the middle of such stacks' channels, HSE06 gave a value for 43, and was 0.13 eV off on average (7% of the gap). That missed our marks, but beat predicting no change between like cases. Against 24 measured levels of transition metals placed likewise, HSE06 was 0.18 eV off on average (13% of the gap). That passed our check. Against 9 measured levels in insulators, which are less surely assigned, HSE06 gave a value for 7, and was 0.54 eV off on average (8% of the insulator's calculated gap), mostly too low. That missed our marks, but beat predicting no change between like cases. Against 36 measured valence offsets at insulators, HSE06 was 0.73 eV off on average (36% of their size), mostly too low. That missed our marks, but beat predicting no change between like cases. HSE06's isotropic hyperfine couplings were a median of 22% from 9 measured ones. That missed our marks, but beat predicting no change between like cases. For amorphous Al₂O₃ on amorphous InGaZnO₄, the HSE06 barrier for holes from amorphous InGaZnO₄ into amorphous Al₂O₃, as a mean over its interfaces, is 1.21 eV (127%) under one laboratory's measurement, and has the opposite sign, so which side's band edge is the higher is probably wrong here."}], "members": [{"member": "25%: a vacancy of O, with amorphous InGa₃Zn₂O₈", "note": "In HSE06's charge +4 the passivated vacancy has moved or spread, by the test that the bare one has. Such a charge's energies and levels include that rearrangement. Bare: In r²SCAN charge 0 lies 0.20 eV lower, by its relaxation alone, once the defect has moved to a site nearby, which isn't counted here. Bare: In HSE06 these atoms have left their sites in the clean stack, by up to 1.8 Å: in charge +2, Al148. The energies and levels of such a charge include that rearrangement. With the passivant: In HSE06 these atoms have left their sites in the clean stack, by up to 2.6 Å: in charge +5, Zn48, O94 and Al148; in charge +4 and +2, N271, Zn48, O94 and Al148; in charge +3 and +1, Zn48 and Al148. The energies and levels of such a charge include that rearrangement. With the passivant: In charge +2 the atoms ended in different forms in HSE06 and r²SCAN, so part of their difference is one of structure. With the passivant: In HSE06's charge +5, +4, +3, +2 and +1 the stack has rebonded well beyond the defect, and an atom over 5 Å away has moved by over 1 Å. Its energy and levels include that rearrangement. ", "HSE06": 1.71, "HISS": 2.22, "TASK": 0.74, "r²SCAN": 0.78}, {"member": "50%: a vacancy of O, with amorphous InGaZnO₄", "note": "Bare: In HSE06 these atoms have left their sites in the clean stack, by up to 1.7 Å: in charge +2, Zn46, Zn49, Al148 and Al177. The energies and levels of such a charge include that rearrangement. With the passivant: In HSE06 these atoms have left their sites in the clean stack, by up to 1.6 Å: in charge +5, +4 and +3, O93 and Al177; in charge +2, O93; in charge +1, Al148. The energies and levels of such a charge include that rearrangement. With the passivant: In charge +3 the atoms ended in different forms in HSE06 and r²SCAN, so part of their difference is one of structure. ", "HSE06": 1.7, "TASK": 0.66, "r²SCAN": 0.71}, {"member": "75%: a vacancy of O, with amorphous In₃GaZn₂O₈", "note": "In HSE06's charge +3 the passivated vacancy has moved or spread, by the test that the bare one has. Such a charge's energies and levels include that rearrangement. Bare: In r²SCAN charge +2 lies 0.50 eV lower, by its relaxation alone, once the defect has moved to a site nearby, which isn't counted here. Bare: In HSE06 these atoms have left their sites in the clean stack, by up to 1.5 Å: in charge +2, +1 and 0, Al148. The energies and levels of such a charge include that rearrangement. Bare: In HSE06's charge +2 the stack has rebonded well beyond the defect, and an atom over 5 Å away has moved by over 1 Å. Its energy and levels include that rearrangement. With the passivant: In HSE06 these atoms have left their sites in the clean stack, by up to 2.4 Å: in charge +5 and +4, In28, Zn48 and Al148; in charge +3, N271, In28, Zn48, O94 and Al148; in charge +2, Zn48 and Al148; in charge +1, Zn48, O94 and Al148. The energies and levels of such a charge include that rearrangement. With the passivant: In charge +1 the atoms ended in different forms in HSE06 and r²SCAN, so part of their difference is one of structure. With the passivant: In HSE06's charge +5, +4, +3, +2 and +1 the stack has rebonded well beyond the defect, and an atom over 5 Å away has moved by over 1 Å. Its energy and levels include that rearrangement. With the passivant: In HSE06 the far atoms' potential fits the model of charge +5 poorly, so its correction is less sure."}]}, {"quantity": "the level +3/+2 with the passivant, in eV over the valence edge of the material that each member names", "methods_and_checks": [{"for": ["25%: a vacancy of O, with amorphous InGa₃Zn₂O₈", "75%: a vacancy of O, with amorphous In₃GaZn₂O₈"], "about": "Plane-wave PAW DFT, with waves that fade out about a cutoff of 510 eV and end at 561, the one k-point (¼, ¼, ¼) and 0.01 eV of Gaussian smearing. The meta-GGA r²SCAN and the screened hybrid HSE06 each relaxed all the atoms, at a fixed lattice. The learned potential PET-MAD proposed the forms. Each defect is in its lowest held charge, and a group such as OH is whole unless a note says otherwise. A layer's band edges are calculated apart, in the same functional on a k-mesh, and lined up by the potential at its inner atoms. They are the bulk material's, and lack a thin layer's confinement, though a monolayer's are those of the lone sheet. A crystal's have r²SCAN's shift from spin–orbit coupling, which nothing else has, and a glass's lie in the tails of its bands. Against 10 measured activation energies of H₂'s reaction with dangling bonds and of the H's loss, with zero-point terms, HSE06 was 0.35 eV off on average (16% of their size). That missed our marks, but beat predicting no change between like cases. The others' mean misses were: HISS 0.36 eV (17%), r²SCAN 0.39 eV (18%). At the Si and Ge of a channel, its barriers counted from H₂ in the gas were on average 0.33 eV too low (21%), and its energies to free an H atom 0.48 eV too high (18%). Some of the measured barriers count from H₂ dissolved in the oxide, which could move that first error by 0.1 eV (6%) either way. Those are all in Si, SiGe, SiC or SiO₂, and no other material's, passivant's or step's energy was checked. r²SCAN's anharmonic X–H stretches were on average 2.6% from 12 measured ones, some of them on free surfaces. That failed our check, as it did no better between like cases than predicting no change. Against 10 measured levels of dangling bonds at Si and SiC under SiO₂, HSE06 was 0.58 eV off on average (28% of the gap). That failed our check, as it did no better between like cases than predicting no change. On Si its +1/0 levels were on average 0.31 eV too low (28%), and its 0/−1 levels 0.13 eV too high (12%). On SiC those of a C adatom over a second-layer C, which may not be the measured centre, were 2.01 eV too high (62%). Against 46 measured levels of main-group defects in bulk crystals, placed in the middle of such stacks' channels, HSE06 gave a value for 43, and was 0.13 eV off on average (7% of the gap). That missed our marks, but beat predicting no change between like cases. Against 24 measured levels of transition metals placed likewise, HSE06 was 0.18 eV off on average (13% of the gap). That passed our check. Against 9 measured levels in insulators, which are less surely assigned, HSE06 gave a value for 7, and was 0.54 eV off on average (8% of the insulator's calculated gap), mostly too low. That missed our marks, but beat predicting no change between like cases. Against 36 measured valence offsets at insulators, HSE06 was 0.73 eV off on average (36% of their size), mostly too low. That missed our marks, but beat predicting no change between like cases. HSE06's isotropic hyperfine couplings were a median of 22% from 9 measured ones. That missed our marks, but beat predicting no change between like cases."}, {"for": ["50%: a vacancy of O, with amorphous InGaZnO₄"], "about": "Plane-wave PAW DFT, with waves that fade out about a cutoff of 510 eV and end at 561, the one k-point (¼, ¼, ¼) and 0.01 eV of Gaussian smearing. The meta-GGA r²SCAN and the screened hybrid HSE06 each relaxed all the atoms, at a fixed lattice. The learned potential PET-MAD proposed the forms. Each defect is in its lowest held charge, and a group such as OH is whole unless a note says otherwise. A layer's band edges are calculated apart, in the same functional on a k-mesh, and lined up by the potential at its inner atoms. They are the bulk material's, and lack a thin layer's confinement, though a monolayer's are those of the lone sheet. A crystal's have r²SCAN's shift from spin–orbit coupling, which nothing else has, and a glass's lie in the tails of its bands. Against 10 measured activation energies of H₂'s reaction with dangling bonds and of the H's loss, with zero-point terms, HSE06 was 0.35 eV off on average (16% of their size). That missed our marks, but beat predicting no change between like cases. The others' mean misses were: HISS 0.36 eV (17%), r²SCAN 0.39 eV (18%). At the Si and Ge of a channel, its barriers counted from H₂ in the gas were on average 0.33 eV too low (21%), and its energies to free an H atom 0.48 eV too high (18%). Some of the measured barriers count from H₂ dissolved in the oxide, which could move that first error by 0.1 eV (6%) either way. Those are all in Si, SiGe, SiC or SiO₂, and no other material's, passivant's or step's energy was checked. r²SCAN's anharmonic X–H stretches were on average 2.6% from 12 measured ones, some of them on free surfaces. That failed our check, as it did no better between like cases than predicting no change. Against 10 measured levels of dangling bonds at Si and SiC under SiO₂, HSE06 was 0.58 eV off on average (28% of the gap). That failed our check, as it did no better between like cases than predicting no change. On Si its +1/0 levels were on average 0.31 eV too low (28%), and its 0/−1 levels 0.13 eV too high (12%). On SiC those of a C adatom over a second-layer C, which may not be the measured centre, were 2.01 eV too high (62%). Against 46 measured levels of main-group defects in bulk crystals, placed in the middle of such stacks' channels, HSE06 gave a value for 43, and was 0.13 eV off on average (7% of the gap). That missed our marks, but beat predicting no change between like cases. Against 24 measured levels of transition metals placed likewise, HSE06 was 0.18 eV off on average (13% of the gap). That passed our check. Against 9 measured levels in insulators, which are less surely assigned, HSE06 gave a value for 7, and was 0.54 eV off on average (8% of the insulator's calculated gap), mostly too low. That missed our marks, but beat predicting no change between like cases. Against 36 measured valence offsets at insulators, HSE06 was 0.73 eV off on average (36% of their size), mostly too low. That missed our marks, but beat predicting no change between like cases. HSE06's isotropic hyperfine couplings were a median of 22% from 9 measured ones. That missed our marks, but beat predicting no change between like cases. For amorphous Al₂O₃ on amorphous InGaZnO₄, the HSE06 barrier for holes from amorphous InGaZnO₄ into amorphous Al₂O₃, as a mean over its interfaces, is 1.21 eV (127%) under one laboratory's measurement, and has the opposite sign, so which side's band edge is the higher is probably wrong here."}], "members": [{"member": "25%: a vacancy of O, with amorphous InGa₃Zn₂O₈", "note": "In HSE06 these two charges are never the lowest together. In HSE06's charge +4 the passivated vacancy has moved or spread, by the test that the bare one has. Such a charge's energies and levels include that rearrangement. Bare: In r²SCAN charge 0 lies 0.20 eV lower, by its relaxation alone, once the defect has moved to a site nearby, which isn't counted here. Bare: In HSE06 these atoms have left their sites in the clean stack, by up to 1.8 Å: in charge +2, Al148. The energies and levels of such a charge include that rearrangement. With the passivant: In HSE06 these atoms have left their sites in the clean stack, by up to 2.6 Å: in charge +5, Zn48, O94 and Al148; in charge +4 and +2, N271, Zn48, O94 and Al148; in charge +3 and +1, Zn48 and Al148. The energies and levels of such a charge include that rearrangement. With the passivant: In charge +2 the atoms ended in different forms in HSE06 and r²SCAN, so part of their difference is one of structure. With the passivant: In HSE06's charge +5, +4, +3, +2 and +1 the stack has rebonded well beyond the defect, and an atom over 5 Å away has moved by over 1 Å. Its energy and levels include that rearrangement. ", "r²SCAN": 0.71}, {"member": "50%: a vacancy of O, with amorphous InGaZnO₄", "note": "In HSE06 these two charges are never the lowest together. Bare: In HSE06 these atoms have left their sites in the clean stack, by up to 1.7 Å: in charge +2, Zn46, Zn49, Al148 and Al177. The energies and levels of such a charge include that rearrangement. With the passivant: In HSE06 these atoms have left their sites in the clean stack, by up to 1.6 Å: in charge +5, +4 and +3, O93 and Al177; in charge +2, O93; in charge +1, Al148. The energies and levels of such a charge include that rearrangement. With the passivant: In charge +3 the atoms ended in different forms in HSE06 and r²SCAN, so part of their difference is one of structure. ", "HSE06": 1.23, "TASK": 0.61, "r²SCAN": 0.4}, {"member": "75%: a vacancy of O, with amorphous In₃GaZn₂O₈", "note": "In HSE06 these two charges are never the lowest together. In HSE06's charge +3 the passivated vacancy has moved or spread, by the test that the bare one has. Such a charge's energies and levels include that rearrangement. Bare: In r²SCAN charge +2 lies 0.50 eV lower, by its relaxation alone, once the defect has moved to a site nearby, which isn't counted here. Bare: In HSE06 these atoms have left their sites in the clean stack, by up to 1.5 Å: in charge +2, +1 and 0, Al148. The energies and levels of such a charge include that rearrangement. Bare: In HSE06's charge +2 the stack has rebonded well beyond the defect, and an atom over 5 Å away has moved by over 1 Å. Its energy and levels include that rearrangement. With the passivant: In HSE06 these atoms have left their sites in the clean stack, by up to 2.4 Å: in charge +5 and +4, In28, Zn48 and Al148; in charge +3, N271, In28, Zn48, O94 and Al148; in charge +2, Zn48 and Al148; in charge +1, Zn48, O94 and Al148. The energies and levels of such a charge include that rearrangement. With the passivant: In charge +1 the atoms ended in different forms in HSE06 and r²SCAN, so part of their difference is one of structure. With the passivant: In HSE06's charge +5, +4, +3, +2 and +1 the stack has rebonded well beyond the defect, and an atom over 5 Å away has moved by over 1 Å. Its energy and levels include that rearrangement. With the passivant: In HSE06 the far atoms' potential fits the model of charge +5 poorly, so its correction is less sure.", "HSE06": 0.75, "HISS": 1.22, "TASK": 0.25, "r²SCAN": 0.11}]}, {"quantity": "the level +2/+1 with the passivant, in eV over the valence edge of the material that each member names", "methods_and_checks": [{"for": ["25%: a vacancy of O, with amorphous InGa₃Zn₂O₈", "75%: a vacancy of O, with amorphous In₃GaZn₂O₈"], "about": "Plane-wave PAW DFT, with waves that fade out about a cutoff of 510 eV and end at 561, the one k-point (¼, ¼, ¼) and 0.01 eV of Gaussian smearing. The meta-GGA r²SCAN and the screened hybrid HSE06 each relaxed all the atoms, at a fixed lattice. The learned potential PET-MAD proposed the forms. Each defect is in its lowest held charge, and a group such as OH is whole unless a note says otherwise. A layer's band edges are calculated apart, in the same functional on a k-mesh, and lined up by the potential at its inner atoms. They are the bulk material's, and lack a thin layer's confinement, though a monolayer's are those of the lone sheet. A crystal's have r²SCAN's shift from spin–orbit coupling, which nothing else has, and a glass's lie in the tails of its bands. Against 10 measured activation energies of H₂'s reaction with dangling bonds and of the H's loss, with zero-point terms, HSE06 was 0.35 eV off on average (16% of their size). That missed our marks, but beat predicting no change between like cases. The others' mean misses were: HISS 0.36 eV (17%), r²SCAN 0.39 eV (18%). At the Si and Ge of a channel, its barriers counted from H₂ in the gas were on average 0.33 eV too low (21%), and its energies to free an H atom 0.48 eV too high (18%). Some of the measured barriers count from H₂ dissolved in the oxide, which could move that first error by 0.1 eV (6%) either way. Those are all in Si, SiGe, SiC or SiO₂, and no other material's, passivant's or step's energy was checked. r²SCAN's anharmonic X–H stretches were on average 2.6% from 12 measured ones, some of them on free surfaces. That failed our check, as it did no better between like cases than predicting no change. Against 10 measured levels of dangling bonds at Si and SiC under SiO₂, HSE06 was 0.58 eV off on average (28% of the gap). That failed our check, as it did no better between like cases than predicting no change. On Si its +1/0 levels were on average 0.31 eV too low (28%), and its 0/−1 levels 0.13 eV too high (12%). On SiC those of a C adatom over a second-layer C, which may not be the measured centre, were 2.01 eV too high (62%). Against 46 measured levels of main-group defects in bulk crystals, placed in the middle of such stacks' channels, HSE06 gave a value for 43, and was 0.13 eV off on average (7% of the gap). That missed our marks, but beat predicting no change between like cases. Against 24 measured levels of transition metals placed likewise, HSE06 was 0.18 eV off on average (13% of the gap). That passed our check. Against 9 measured levels in insulators, which are less surely assigned, HSE06 gave a value for 7, and was 0.54 eV off on average (8% of the insulator's calculated gap), mostly too low. That missed our marks, but beat predicting no change between like cases. Against 36 measured valence offsets at insulators, HSE06 was 0.73 eV off on average (36% of their size), mostly too low. That missed our marks, but beat predicting no change between like cases. HSE06's isotropic hyperfine couplings were a median of 22% from 9 measured ones. That missed our marks, but beat predicting no change between like cases."}, {"for": ["50%: a vacancy of O, with amorphous InGaZnO₄"], "about": "Plane-wave PAW DFT, with waves that fade out about a cutoff of 510 eV and end at 561, the one k-point (¼, ¼, ¼) and 0.01 eV of Gaussian smearing. The meta-GGA r²SCAN and the screened hybrid HSE06 each relaxed all the atoms, at a fixed lattice. The learned potential PET-MAD proposed the forms. Each defect is in its lowest held charge, and a group such as OH is whole unless a note says otherwise. A layer's band edges are calculated apart, in the same functional on a k-mesh, and lined up by the potential at its inner atoms. They are the bulk material's, and lack a thin layer's confinement, though a monolayer's are those of the lone sheet. A crystal's have r²SCAN's shift from spin–orbit coupling, which nothing else has, and a glass's lie in the tails of its bands. Against 10 measured activation energies of H₂'s reaction with dangling bonds and of the H's loss, with zero-point terms, HSE06 was 0.35 eV off on average (16% of their size). That missed our marks, but beat predicting no change between like cases. The others' mean misses were: HISS 0.36 eV (17%), r²SCAN 0.39 eV (18%). At the Si and Ge of a channel, its barriers counted from H₂ in the gas were on average 0.33 eV too low (21%), and its energies to free an H atom 0.48 eV too high (18%). Some of the measured barriers count from H₂ dissolved in the oxide, which could move that first error by 0.1 eV (6%) either way. Those are all in Si, SiGe, SiC or SiO₂, and no other material's, passivant's or step's energy was checked. r²SCAN's anharmonic X–H stretches were on average 2.6% from 12 measured ones, some of them on free surfaces. That failed our check, as it did no better between like cases than predicting no change. Against 10 measured levels of dangling bonds at Si and SiC under SiO₂, HSE06 was 0.58 eV off on average (28% of the gap). That failed our check, as it did no better between like cases than predicting no change. On Si its +1/0 levels were on average 0.31 eV too low (28%), and its 0/−1 levels 0.13 eV too high (12%). On SiC those of a C adatom over a second-layer C, which may not be the measured centre, were 2.01 eV too high (62%). Against 46 measured levels of main-group defects in bulk crystals, placed in the middle of such stacks' channels, HSE06 gave a value for 43, and was 0.13 eV off on average (7% of the gap). That missed our marks, but beat predicting no change between like cases. Against 24 measured levels of transition metals placed likewise, HSE06 was 0.18 eV off on average (13% of the gap). That passed our check. Against 9 measured levels in insulators, which are less surely assigned, HSE06 gave a value for 7, and was 0.54 eV off on average (8% of the insulator's calculated gap), mostly too low. That missed our marks, but beat predicting no change between like cases. Against 36 measured valence offsets at insulators, HSE06 was 0.73 eV off on average (36% of their size), mostly too low. That missed our marks, but beat predicting no change between like cases. HSE06's isotropic hyperfine couplings were a median of 22% from 9 measured ones. That missed our marks, but beat predicting no change between like cases. For amorphous Al₂O₃ on amorphous InGaZnO₄, the HSE06 barrier for holes from amorphous InGaZnO₄ into amorphous Al₂O₃, as a mean over its interfaces, is 1.21 eV (127%) under one laboratory's measurement, and has the opposite sign, so which side's band edge is the higher is probably wrong here."}], "members": [{"member": "25%: a vacancy of O, with amorphous InGa₃Zn₂O₈", "note": "In HSE06's charge +4 the passivated vacancy has moved or spread, by the test that the bare one has. Such a charge's energies and levels include that rearrangement. Bare: In r²SCAN charge 0 lies 0.20 eV lower, by its relaxation alone, once the defect has moved to a site nearby, which isn't counted here. Bare: In HSE06 these atoms have left their sites in the clean stack, by up to 1.8 Å: in charge +2, Al148. The energies and levels of such a charge include that rearrangement. With the passivant: In HSE06 these atoms have left their sites in the clean stack, by up to 2.6 Å: in charge +5, Zn48, O94 and Al148; in charge +4 and +2, N271, Zn48, O94 and Al148; in charge +3 and +1, Zn48 and Al148. The energies and levels of such a charge include that rearrangement. With the passivant: In charge +2 the atoms ended in different forms in HSE06 and r²SCAN, so part of their difference is one of structure. With the passivant: In HSE06's charge +5, +4, +3, +2 and +1 the stack has rebonded well beyond the defect, and an atom over 5 Å away has moved by over 1 Å. Its energy and levels include that rearrangement. ", "r²SCAN": 1.12}, {"member": "50%: a vacancy of O, with amorphous InGaZnO₄", "note": "In HSE06 these two charges are never the lowest together. Bare: In HSE06 these atoms have left their sites in the clean stack, by up to 1.7 Å: in charge +2, Zn46, Zn49, Al148 and Al177. The energies and levels of such a charge include that rearrangement. With the passivant: In HSE06 these atoms have left their sites in the clean stack, by up to 1.6 Å: in charge +5, +4 and +3, O93 and Al177; in charge +2, O93; in charge +1, Al148. The energies and levels of such a charge include that rearrangement. With the passivant: In charge +3 the atoms ended in different forms in HSE06 and r²SCAN, so part of their difference is one of structure. ", "HSE06": 2.05, "TASK": 0.41, "r²SCAN": 1.03}, {"member": "75%: a vacancy of O, with amorphous In₃GaZn₂O₈", "note": "In HSE06 these two charges are never the lowest together. In HSE06's charge +3 the passivated vacancy has moved or spread, by the test that the bare one has. Such a charge's energies and levels include that rearrangement. Bare: In r²SCAN charge +2 lies 0.50 eV lower, by its relaxation alone, once the defect has moved to a site nearby, which isn't counted here. Bare: In HSE06 these atoms have left their sites in the clean stack, by up to 1.5 Å: in charge +2, +1 and 0, Al148. The energies and levels of such a charge include that rearrangement. Bare: In HSE06's charge +2 the stack has rebonded well beyond the defect, and an atom over 5 Å away has moved by over 1 Å. Its energy and levels include that rearrangement. With the passivant: In HSE06 these atoms have left their sites in the clean stack, by up to 2.4 Å: in charge +5 and +4, In28, Zn48 and Al148; in charge +3, N271, In28, Zn48, O94 and Al148; in charge +2, Zn48 and Al148; in charge +1, Zn48, O94 and Al148. The energies and levels of such a charge include that rearrangement. With the passivant: In charge +1 the atoms ended in different forms in HSE06 and r²SCAN, so part of their difference is one of structure. With the passivant: In HSE06's charge +5, +4, +3, +2 and +1 the stack has rebonded well beyond the defect, and an atom over 5 Å away has moved by over 1 Å. Its energy and levels include that rearrangement. With the passivant: In HSE06 the far atoms' potential fits the model of charge +5 poorly, so its correction is less sure.", "r²SCAN": 1.45}]}, {"quantity": "the level +1/0 with the passivant, in eV over the valence edge of the material that each member names", "methods_and_checks": [{"for": ["25%: a vacancy of O, with amorphous InGa₃Zn₂O₈", "75%: a vacancy of O, with amorphous In₃GaZn₂O₈"], "about": "Plane-wave PAW DFT, with waves that fade out about a cutoff of 510 eV and end at 561, the one k-point (¼, ¼, ¼) and 0.01 eV of Gaussian smearing. The meta-GGA r²SCAN and the screened hybrid HSE06 each relaxed all the atoms, at a fixed lattice. The learned potential PET-MAD proposed the forms. Each defect is in its lowest held charge, and a group such as OH is whole unless a note says otherwise. A layer's band edges are calculated apart, in the same functional on a k-mesh, and lined up by the potential at its inner atoms. They are the bulk material's, and lack a thin layer's confinement, though a monolayer's are those of the lone sheet. A crystal's have r²SCAN's shift from spin–orbit coupling, which nothing else has, and a glass's lie in the tails of its bands. Against 10 measured activation energies of H₂'s reaction with dangling bonds and of the H's loss, with zero-point terms, HSE06 was 0.35 eV off on average (16% of their size). That missed our marks, but beat predicting no change between like cases. The others' mean misses were: HISS 0.36 eV (17%), r²SCAN 0.39 eV (18%). At the Si and Ge of a channel, its barriers counted from H₂ in the gas were on average 0.33 eV too low (21%), and its energies to free an H atom 0.48 eV too high (18%). Some of the measured barriers count from H₂ dissolved in the oxide, which could move that first error by 0.1 eV (6%) either way. Those are all in Si, SiGe, SiC or SiO₂, and no other material's, passivant's or step's energy was checked. r²SCAN's anharmonic X–H stretches were on average 2.6% from 12 measured ones, some of them on free surfaces. That failed our check, as it did no better between like cases than predicting no change. Against 10 measured levels of dangling bonds at Si and SiC under SiO₂, HSE06 was 0.58 eV off on average (28% of the gap). That failed our check, as it did no better between like cases than predicting no change. On Si its +1/0 levels were on average 0.31 eV too low (28%), and its 0/−1 levels 0.13 eV too high (12%). On SiC those of a C adatom over a second-layer C, which may not be the measured centre, were 2.01 eV too high (62%). Against 46 measured levels of main-group defects in bulk crystals, placed in the middle of such stacks' channels, HSE06 gave a value for 43, and was 0.13 eV off on average (7% of the gap). That missed our marks, but beat predicting no change between like cases. Against 24 measured levels of transition metals placed likewise, HSE06 was 0.18 eV off on average (13% of the gap). That passed our check. Against 9 measured levels in insulators, which are less surely assigned, HSE06 gave a value for 7, and was 0.54 eV off on average (8% of the insulator's calculated gap), mostly too low. That missed our marks, but beat predicting no change between like cases. Against 36 measured valence offsets at insulators, HSE06 was 0.73 eV off on average (36% of their size), mostly too low. That missed our marks, but beat predicting no change between like cases. HSE06's isotropic hyperfine couplings were a median of 22% from 9 measured ones. That missed our marks, but beat predicting no change between like cases."}, {"for": ["50%: a vacancy of O, with amorphous InGaZnO₄"], "about": "Plane-wave PAW DFT, with waves that fade out about a cutoff of 510 eV and end at 561, the one k-point (¼, ¼, ¼) and 0.01 eV of Gaussian smearing. The meta-GGA r²SCAN and the screened hybrid HSE06 each relaxed all the atoms, at a fixed lattice. The learned potential PET-MAD proposed the forms. Each defect is in its lowest held charge, and a group such as OH is whole unless a note says otherwise. A layer's band edges are calculated apart, in the same functional on a k-mesh, and lined up by the potential at its inner atoms. They are the bulk material's, and lack a thin layer's confinement, though a monolayer's are those of the lone sheet. A crystal's have r²SCAN's shift from spin–orbit coupling, which nothing else has, and a glass's lie in the tails of its bands. Against 10 measured activation energies of H₂'s reaction with dangling bonds and of the H's loss, with zero-point terms, HSE06 was 0.35 eV off on average (16% of their size). That missed our marks, but beat predicting no change between like cases. The others' mean misses were: HISS 0.36 eV (17%), r²SCAN 0.39 eV (18%). At the Si and Ge of a channel, its barriers counted from H₂ in the gas were on average 0.33 eV too low (21%), and its energies to free an H atom 0.48 eV too high (18%). Some of the measured barriers count from H₂ dissolved in the oxide, which could move that first error by 0.1 eV (6%) either way. Those are all in Si, SiGe, SiC or SiO₂, and no other material's, passivant's or step's energy was checked. r²SCAN's anharmonic X–H stretches were on average 2.6% from 12 measured ones, some of them on free surfaces. That failed our check, as it did no better between like cases than predicting no change. Against 10 measured levels of dangling bonds at Si and SiC under SiO₂, HSE06 was 0.58 eV off on average (28% of the gap). That failed our check, as it did no better between like cases than predicting no change. On Si its +1/0 levels were on average 0.31 eV too low (28%), and its 0/−1 levels 0.13 eV too high (12%). On SiC those of a C adatom over a second-layer C, which may not be the measured centre, were 2.01 eV too high (62%). Against 46 measured levels of main-group defects in bulk crystals, placed in the middle of such stacks' channels, HSE06 gave a value for 43, and was 0.13 eV off on average (7% of the gap). That missed our marks, but beat predicting no change between like cases. Against 24 measured levels of transition metals placed likewise, HSE06 was 0.18 eV off on average (13% of the gap). That passed our check. Against 9 measured levels in insulators, which are less surely assigned, HSE06 gave a value for 7, and was 0.54 eV off on average (8% of the insulator's calculated gap), mostly too low. That missed our marks, but beat predicting no change between like cases. Against 36 measured valence offsets at insulators, HSE06 was 0.73 eV off on average (36% of their size), mostly too low. That missed our marks, but beat predicting no change between like cases. HSE06's isotropic hyperfine couplings were a median of 22% from 9 measured ones. That missed our marks, but beat predicting no change between like cases. For amorphous Al₂O₃ on amorphous InGaZnO₄, the HSE06 barrier for holes from amorphous InGaZnO₄ into amorphous Al₂O₃, as a mean over its interfaces, is 1.21 eV (127%) under one laboratory's measurement, and has the opposite sign, so which side's band edge is the higher is probably wrong here."}], "members": [{"member": "25%: a vacancy of O, with amorphous InGa₃Zn₂O₈", "note": "In HSE06 these two charges are never the lowest together. In HSE06's charge +4 the passivated vacancy has moved or spread, by the test that the bare one has. Such a charge's energies and levels include that rearrangement. Bare: In r²SCAN charge 0 lies 0.20 eV lower, by its relaxation alone, once the defect has moved to a site nearby, which isn't counted here. Bare: In HSE06 these atoms have left their sites in the clean stack, by up to 1.8 Å: in charge +2, Al148. The energies and levels of such a charge include that rearrangement. With the passivant: In HSE06 these atoms have left their sites in the clean stack, by up to 2.6 Å: in charge +5, Zn48, O94 and Al148; in charge +4 and +2, N271, Zn48, O94 and Al148; in charge +3 and +1, Zn48 and Al148. The energies and levels of such a charge include that rearrangement. With the passivant: In charge +2 the atoms ended in different forms in HSE06 and r²SCAN, so part of their difference is one of structure. With the passivant: In HSE06's charge +5, +4, +3, +2 and +1 the stack has rebonded well beyond the defect, and an atom over 5 Å away has moved by over 1 Å. Its energy and levels include that rearrangement. "}, {"member": "50%: a vacancy of O, with amorphous InGaZnO₄", "note": "In HSE06 these two charges are never the lowest together. Bare: In HSE06 these atoms have left their sites in the clean stack, by up to 1.7 Å: in charge +2, Zn46, Zn49, Al148 and Al177. The energies and levels of such a charge include that rearrangement. With the passivant: In HSE06 these atoms have left their sites in the clean stack, by up to 1.6 Å: in charge +5, +4 and +3, O93 and Al177; in charge +2, O93; in charge +1, Al148. The energies and levels of such a charge include that rearrangement. With the passivant: In charge +3 the atoms ended in different forms in HSE06 and r²SCAN, so part of their difference is one of structure. ", "HSE06": 2.01, "HISS": 2.46, "TASK": 1.16, "r²SCAN": 0.89}, {"member": "75%: a vacancy of O, with amorphous In₃GaZn₂O₈", "note": "In HSE06 these two charges are never the lowest together. In HSE06's charge +3 the passivated vacancy has moved or spread, by the test that the bare one has. Such a charge's energies and levels include that rearrangement. Bare: In r²SCAN charge +2 lies 0.50 eV lower, by its relaxation alone, once the defect has moved to a site nearby, which isn't counted here. Bare: In HSE06 these atoms have left their sites in the clean stack, by up to 1.5 Å: in charge +2, +1 and 0, Al148. The energies and levels of such a charge include that rearrangement. Bare: In HSE06's charge +2 the stack has rebonded well beyond the defect, and an atom over 5 Å away has moved by over 1 Å. Its energy and levels include that rearrangement. With the passivant: In HSE06 these atoms have left their sites in the clean stack, by up to 2.4 Å: in charge +5 and +4, In28, Zn48 and Al148; in charge +3, N271, In28, Zn48, O94 and Al148; in charge +2, Zn48 and Al148; in charge +1, Zn48, O94 and Al148. The energies and levels of such a charge include that rearrangement. With the passivant: In charge +1 the atoms ended in different forms in HSE06 and r²SCAN, so part of their difference is one of structure. With the passivant: In HSE06's charge +5, +4, +3, +2 and +1 the stack has rebonded well beyond the defect, and an atom over 5 Å away has moved by over 1 Å. Its energy and levels include that rearrangement. With the passivant: In HSE06 the far atoms' potential fits the model of charge +5 poorly, so its correction is less sure.", "TASK": -0.1, "r²SCAN": 0.34}]}, {"quantity": "the level 0/−1 with the passivant, in eV over the valence edge of the material that each member names", "methods_and_checks": [{"for": ["25%: a vacancy of O, with amorphous InGa₃Zn₂O₈", "75%: a vacancy of O, with amorphous In₃GaZn₂O₈"], "about": "Plane-wave PAW DFT, with waves that fade out about a cutoff of 510 eV and end at 561, the one k-point (¼, ¼, ¼) and 0.01 eV of Gaussian smearing. The meta-GGA r²SCAN and the screened hybrid HSE06 each relaxed all the atoms, at a fixed lattice. The learned potential PET-MAD proposed the forms. Each defect is in its lowest held charge, and a group such as OH is whole unless a note says otherwise. A layer's band edges are calculated apart, in the same functional on a k-mesh, and lined up by the potential at its inner atoms. They are the bulk material's, and lack a thin layer's confinement, though a monolayer's are those of the lone sheet. A crystal's have r²SCAN's shift from spin–orbit coupling, which nothing else has, and a glass's lie in the tails of its bands. Against 10 measured activation energies of H₂'s reaction with dangling bonds and of the H's loss, with zero-point terms, HSE06 was 0.35 eV off on average (16% of their size). That missed our marks, but beat predicting no change between like cases. The others' mean misses were: HISS 0.36 eV (17%), r²SCAN 0.39 eV (18%). At the Si and Ge of a channel, its barriers counted from H₂ in the gas were on average 0.33 eV too low (21%), and its energies to free an H atom 0.48 eV too high (18%). Some of the measured barriers count from H₂ dissolved in the oxide, which could move that first error by 0.1 eV (6%) either way. Those are all in Si, SiGe, SiC or SiO₂, and no other material's, passivant's or step's energy was checked. r²SCAN's anharmonic X–H stretches were on average 2.6% from 12 measured ones, some of them on free surfaces. That failed our check, as it did no better between like cases than predicting no change. Against 10 measured levels of dangling bonds at Si and SiC under SiO₂, HSE06 was 0.58 eV off on average (28% of the gap). That failed our check, as it did no better between like cases than predicting no change. On Si its +1/0 levels were on average 0.31 eV too low (28%), and its 0/−1 levels 0.13 eV too high (12%). On SiC those of a C adatom over a second-layer C, which may not be the measured centre, were 2.01 eV too high (62%). Against 46 measured levels of main-group defects in bulk crystals, placed in the middle of such stacks' channels, HSE06 gave a value for 43, and was 0.13 eV off on average (7% of the gap). That missed our marks, but beat predicting no change between like cases. Against 24 measured levels of transition metals placed likewise, HSE06 was 0.18 eV off on average (13% of the gap). That passed our check. Against 9 measured levels in insulators, which are less surely assigned, HSE06 gave a value for 7, and was 0.54 eV off on average (8% of the insulator's calculated gap), mostly too low. That missed our marks, but beat predicting no change between like cases. Against 36 measured valence offsets at insulators, HSE06 was 0.73 eV off on average (36% of their size), mostly too low. That missed our marks, but beat predicting no change between like cases. HSE06's isotropic hyperfine couplings were a median of 22% from 9 measured ones. That missed our marks, but beat predicting no change between like cases."}, {"for": ["50%: a vacancy of O, with amorphous InGaZnO₄"], "about": "Plane-wave PAW DFT, with waves that fade out about a cutoff of 510 eV and end at 561, the one k-point (¼, ¼, ¼) and 0.01 eV of Gaussian smearing. The meta-GGA r²SCAN and the screened hybrid HSE06 each relaxed all the atoms, at a fixed lattice. The learned potential PET-MAD proposed the forms. Each defect is in its lowest held charge, and a group such as OH is whole unless a note says otherwise. A layer's band edges are calculated apart, in the same functional on a k-mesh, and lined up by the potential at its inner atoms. They are the bulk material's, and lack a thin layer's confinement, though a monolayer's are those of the lone sheet. A crystal's have r²SCAN's shift from spin–orbit coupling, which nothing else has, and a glass's lie in the tails of its bands. Against 10 measured activation energies of H₂'s reaction with dangling bonds and of the H's loss, with zero-point terms, HSE06 was 0.35 eV off on average (16% of their size). That missed our marks, but beat predicting no change between like cases. The others' mean misses were: HISS 0.36 eV (17%), r²SCAN 0.39 eV (18%). At the Si and Ge of a channel, its barriers counted from H₂ in the gas were on average 0.33 eV too low (21%), and its energies to free an H atom 0.48 eV too high (18%). Some of the measured barriers count from H₂ dissolved in the oxide, which could move that first error by 0.1 eV (6%) either way. Those are all in Si, SiGe, SiC or SiO₂, and no other material's, passivant's or step's energy was checked. r²SCAN's anharmonic X–H stretches were on average 2.6% from 12 measured ones, some of them on free surfaces. That failed our check, as it did no better between like cases than predicting no change. Against 10 measured levels of dangling bonds at Si and SiC under SiO₂, HSE06 was 0.58 eV off on average (28% of the gap). That failed our check, as it did no better between like cases than predicting no change. On Si its +1/0 levels were on average 0.31 eV too low (28%), and its 0/−1 levels 0.13 eV too high (12%). On SiC those of a C adatom over a second-layer C, which may not be the measured centre, were 2.01 eV too high (62%). Against 46 measured levels of main-group defects in bulk crystals, placed in the middle of such stacks' channels, HSE06 gave a value for 43, and was 0.13 eV off on average (7% of the gap). That missed our marks, but beat predicting no change between like cases. Against 24 measured levels of transition metals placed likewise, HSE06 was 0.18 eV off on average (13% of the gap). That passed our check. Against 9 measured levels in insulators, which are less surely assigned, HSE06 gave a value for 7, and was 0.54 eV off on average (8% of the insulator's calculated gap), mostly too low. That missed our marks, but beat predicting no change between like cases. Against 36 measured valence offsets at insulators, HSE06 was 0.73 eV off on average (36% of their size), mostly too low. That missed our marks, but beat predicting no change between like cases. HSE06's isotropic hyperfine couplings were a median of 22% from 9 measured ones. That missed our marks, but beat predicting no change between like cases. For amorphous Al₂O₃ on amorphous InGaZnO₄, the HSE06 barrier for holes from amorphous InGaZnO₄ into amorphous Al₂O₃, as a mean over its interfaces, is 1.21 eV (127%) under one laboratory's measurement, and has the opposite sign, so which side's band edge is the higher is probably wrong here."}], "members": [{"member": "25%: a vacancy of O, with amorphous InGa₃Zn₂O₈", "note": "In HSE06 these two charges are never the lowest together. In HSE06's charge +4 the passivated vacancy has moved or spread, by the test that the bare one has. Such a charge's energies and levels include that rearrangement. Bare: In r²SCAN charge 0 lies 0.20 eV lower, by its relaxation alone, once the defect has moved to a site nearby, which isn't counted here. Bare: In HSE06 these atoms have left their sites in the clean stack, by up to 1.8 Å: in charge +2, Al148. The energies and levels of such a charge include that rearrangement. With the passivant: In HSE06 these atoms have left their sites in the clean stack, by up to 2.6 Å: in charge +5, Zn48, O94 and Al148; in charge +4 and +2, N271, Zn48, O94 and Al148; in charge +3 and +1, Zn48 and Al148. The energies and levels of such a charge include that rearrangement. With the passivant: In charge +2 the atoms ended in different forms in HSE06 and r²SCAN, so part of their difference is one of structure. With the passivant: In HSE06's charge +5, +4, +3, +2 and +1 the stack has rebonded well beyond the defect, and an atom over 5 Å away has moved by over 1 Å. Its energy and levels include that rearrangement. ", "HSE06": 1.78, "HISS": 2.4, "TASK": 0.92, "r²SCAN": 1.0}, {"member": "50%: a vacancy of O, with amorphous InGaZnO₄", "note": "In HSE06 these two charges are never the lowest together. Bare: In HSE06 these atoms have left their sites in the clean stack, by up to 1.7 Å: in charge +2, Zn46, Zn49, Al148 and Al177. The energies and levels of such a charge include that rearrangement. With the passivant: In HSE06 these atoms have left their sites in the clean stack, by up to 1.6 Å: in charge +5, +4 and +3, O93 and Al177; in charge +2, O93; in charge +1, Al148. The energies and levels of such a charge include that rearrangement. With the passivant: In charge +3 the atoms ended in different forms in HSE06 and r²SCAN, so part of their difference is one of structure. ", "r²SCAN": 0.97}, {"member": "75%: a vacancy of O, with amorphous In₃GaZn₂O₈", "note": "In HSE06 these two charges are never the lowest together. In HSE06's charge +3 the passivated vacancy has moved or spread, by the test that the bare one has. Such a charge's energies and levels include that rearrangement. Bare: In r²SCAN charge +2 lies 0.50 eV lower, by its relaxation alone, once the defect has moved to a site nearby, which isn't counted here. Bare: In HSE06 these atoms have left their sites in the clean stack, by up to 1.5 Å: in charge +2, +1 and 0, Al148. The energies and levels of such a charge include that rearrangement. Bare: In HSE06's charge +2 the stack has rebonded well beyond the defect, and an atom over 5 Å away has moved by over 1 Å. Its energy and levels include that rearrangement. With the passivant: In HSE06 these atoms have left their sites in the clean stack, by up to 2.4 Å: in charge +5 and +4, In28, Zn48 and Al148; in charge +3, N271, In28, Zn48, O94 and Al148; in charge +2, Zn48 and Al148; in charge +1, Zn48, O94 and Al148. The energies and levels of such a charge include that rearrangement. With the passivant: In charge +1 the atoms ended in different forms in HSE06 and r²SCAN, so part of their difference is one of structure. With the passivant: In HSE06's charge +5, +4, +3, +2 and +1 the stack has rebonded well beyond the defect, and an atom over 5 Å away has moved by over 1 Å. Its energy and levels include that rearrangement. With the passivant: In HSE06 the far atoms' potential fits the model of charge +5 poorly, so its correction is less sure.", "HSE06": 1.31, "HISS": 1.93, "TASK": 0.58, "r²SCAN": 0.57}]}, {"quantity": "the level +2/−1 with the passivant, in eV over the valence edge of the material that each member names", "methods_and_checks": [{"for": ["50%: a vacancy of O, with amorphous InGaZnO₄"], "about": "Plane-wave PAW DFT, with waves that fade out about a cutoff of 510 eV and end at 561, the one k-point (¼, ¼, ¼) and 0.01 eV of Gaussian smearing. The meta-GGA r²SCAN and the screened hybrid HSE06 each relaxed all the atoms, at a fixed lattice. The learned potential PET-MAD proposed the forms. Each defect is in its lowest held charge, and a group such as OH is whole unless a note says otherwise. A layer's band edges are calculated apart, in the same functional on a k-mesh, and lined up by the potential at its inner atoms. They are the bulk material's, and lack a thin layer's confinement, though a monolayer's are those of the lone sheet. A crystal's have r²SCAN's shift from spin–orbit coupling, which nothing else has, and a glass's lie in the tails of its bands. Against 10 measured activation energies of H₂'s reaction with dangling bonds and of the H's loss, with zero-point terms, HSE06 was 0.35 eV off on average (16% of their size). That missed our marks, but beat predicting no change between like cases. The others' mean misses were: HISS 0.36 eV (17%), r²SCAN 0.39 eV (18%). At the Si and Ge of a channel, its barriers counted from H₂ in the gas were on average 0.33 eV too low (21%), and its energies to free an H atom 0.48 eV too high (18%). Some of the measured barriers count from H₂ dissolved in the oxide, which could move that first error by 0.1 eV (6%) either way. Those are all in Si, SiGe, SiC or SiO₂, and no other material's, passivant's or step's energy was checked. r²SCAN's anharmonic X–H stretches were on average 2.6% from 12 measured ones, some of them on free surfaces. That failed our check, as it did no better between like cases than predicting no change. Against 10 measured levels of dangling bonds at Si and SiC under SiO₂, HSE06 was 0.58 eV off on average (28% of the gap). That failed our check, as it did no better between like cases than predicting no change. On Si its +1/0 levels were on average 0.31 eV too low (28%), and its 0/−1 levels 0.13 eV too high (12%). On SiC those of a C adatom over a second-layer C, which may not be the measured centre, were 2.01 eV too high (62%). Against 46 measured levels of main-group defects in bulk crystals, placed in the middle of such stacks' channels, HSE06 gave a value for 43, and was 0.13 eV off on average (7% of the gap). That missed our marks, but beat predicting no change between like cases. Against 24 measured levels of transition metals placed likewise, HSE06 was 0.18 eV off on average (13% of the gap). That passed our check. Against 9 measured levels in insulators, which are less surely assigned, HSE06 gave a value for 7, and was 0.54 eV off on average (8% of the insulator's calculated gap), mostly too low. That missed our marks, but beat predicting no change between like cases. Against 36 measured valence offsets at insulators, HSE06 was 0.73 eV off on average (36% of their size), mostly too low. That missed our marks, but beat predicting no change between like cases. HSE06's isotropic hyperfine couplings were a median of 22% from 9 measured ones. That missed our marks, but beat predicting no change between like cases. For amorphous Al₂O₃ on amorphous InGaZnO₄, the HSE06 barrier for holes from amorphous InGaZnO₄ into amorphous Al₂O₃, as a mean over its interfaces, is 1.21 eV (127%) under one laboratory's measurement, and has the opposite sign, so which side's band edge is the higher is probably wrong here."}, {"for": ["75%: a vacancy of O, with amorphous In₃GaZn₂O₈"], "about": "Plane-wave PAW DFT, with waves that fade out about a cutoff of 510 eV and end at 561, the one k-point (¼, ¼, ¼) and 0.01 eV of Gaussian smearing. The meta-GGA r²SCAN and the screened hybrid HSE06 each relaxed all the atoms, at a fixed lattice. The learned potential PET-MAD proposed the forms. Each defect is in its lowest held charge, and a group such as OH is whole unless a note says otherwise. A layer's band edges are calculated apart, in the same functional on a k-mesh, and lined up by the potential at its inner atoms. They are the bulk material's, and lack a thin layer's confinement, though a monolayer's are those of the lone sheet. A crystal's have r²SCAN's shift from spin–orbit coupling, which nothing else has, and a glass's lie in the tails of its bands. Against 10 measured activation energies of H₂'s reaction with dangling bonds and of the H's loss, with zero-point terms, HSE06 was 0.35 eV off on average (16% of their size). That missed our marks, but beat predicting no change between like cases. The others' mean misses were: HISS 0.36 eV (17%), r²SCAN 0.39 eV (18%). At the Si and Ge of a channel, its barriers counted from H₂ in the gas were on average 0.33 eV too low (21%), and its energies to free an H atom 0.48 eV too high (18%). Some of the measured barriers count from H₂ dissolved in the oxide, which could move that first error by 0.1 eV (6%) either way. Those are all in Si, SiGe, SiC or SiO₂, and no other material's, passivant's or step's energy was checked. r²SCAN's anharmonic X–H stretches were on average 2.6% from 12 measured ones, some of them on free surfaces. That failed our check, as it did no better between like cases than predicting no change. Against 10 measured levels of dangling bonds at Si and SiC under SiO₂, HSE06 was 0.58 eV off on average (28% of the gap). That failed our check, as it did no better between like cases than predicting no change. On Si its +1/0 levels were on average 0.31 eV too low (28%), and its 0/−1 levels 0.13 eV too high (12%). On SiC those of a C adatom over a second-layer C, which may not be the measured centre, were 2.01 eV too high (62%). Against 46 measured levels of main-group defects in bulk crystals, placed in the middle of such stacks' channels, HSE06 gave a value for 43, and was 0.13 eV off on average (7% of the gap). That missed our marks, but beat predicting no change between like cases. Against 24 measured levels of transition metals placed likewise, HSE06 was 0.18 eV off on average (13% of the gap). That passed our check. Against 9 measured levels in insulators, which are less surely assigned, HSE06 gave a value for 7, and was 0.54 eV off on average (8% of the insulator's calculated gap), mostly too low. That missed our marks, but beat predicting no change between like cases. Against 36 measured valence offsets at insulators, HSE06 was 0.73 eV off on average (36% of their size), mostly too low. That missed our marks, but beat predicting no change between like cases. HSE06's isotropic hyperfine couplings were a median of 22% from 9 measured ones. That missed our marks, but beat predicting no change between like cases."}], "members": [{"member": "50%: a vacancy of O, with amorphous InGaZnO₄", "note": "Bare: In HSE06 these atoms have left their sites in the clean stack, by up to 1.7 Å: in charge +2, Zn46, Zn49, Al148 and Al177. The energies and levels of such a charge include that rearrangement. With the passivant: In HSE06 these atoms have left their sites in the clean stack, by up to 1.6 Å: in charge +5, +4 and +3, O93 and Al177; in charge +2, O93; in charge +1, Al148. The energies and levels of such a charge include that rearrangement. With the passivant: In charge +3 the atoms ended in different forms in HSE06 and r²SCAN, so part of their difference is one of structure. ", "HSE06": 1.93, "HISS": 2.55, "TASK": 0.83}, {"member": "75%: a vacancy of O, with amorphous In₃GaZn₂O₈", "note": "In HSE06's charge +3 the passivated vacancy has moved or spread, by the test that the bare one has. Such a charge's energies and levels include that rearrangement. Bare: In r²SCAN charge +2 lies 0.50 eV lower, by its relaxation alone, once the defect has moved to a site nearby, which isn't counted here. Bare: In HSE06 these atoms have left their sites in the clean stack, by up to 1.5 Å: in charge +2, +1 and 0, Al148. The energies and levels of such a charge include that rearrangement. Bare: In HSE06's charge +2 the stack has rebonded well beyond the defect, and an atom over 5 Å away has moved by over 1 Å. Its energy and levels include that rearrangement. With the passivant: In HSE06 these atoms have left their sites in the clean stack, by up to 2.4 Å: in charge +5 and +4, In28, Zn48 and Al148; in charge +3, N271, In28, Zn48, O94 and Al148; in charge +2, Zn48 and Al148; in charge +1, Zn48, O94 and Al148. The energies and levels of such a charge include that rearrangement. With the passivant: In charge +1 the atoms ended in different forms in HSE06 and r²SCAN, so part of their difference is one of structure. With the passivant: In HSE06's charge +5, +4, +3, +2 and +1 the stack has rebonded well beyond the defect, and an atom over 5 Å away has moved by over 1 Å. Its energy and levels include that rearrangement. With the passivant: In HSE06 the far atoms' potential fits the model of charge +5 poorly, so its correction is less sure.", "HSE06": 1.77, "HISS": 2.33, "TASK": 0.76, "r²SCAN": 0.79}]}]}